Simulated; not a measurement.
{"formula": "MgFeV(P2O7)2", "space_group": "P1", "property": "refractive index and optical absorption", "method": {"name": "r²SCAN+U by independent particles, moved to HSE06's gap, without excitons, local fields, phonons or spin–orbit coupling", "program": "dft", "known_error": "We have no test on magnets, and in our tests on 54 other crystals with direct gaps over 1.2 eV, it missed the refractive index measured below the gap by 3% on average."}, "notes": ["HSE06 can hold up moments and open a false gap in a compound that is really a metal, as many with one d electron or a mixed valence are.", "The onsets share the error of HSE06's gap. In our tests on 44 magnetic insulators of 3d metals, HSE06 missed the measured gap, mostly an edge of absorption, by 0.7 eV on average, and was usually too wide.", "Coordinates of k are in the reciprocal axes of the conventional cell.", "The remaining notes are on the crystal's structure and ground state.", "In our tests on oxides, the gap in r²SCAN with a U missed measured ones by 0.5 eV on average, and was about as often too wide as too narrow.", "r²SCAN+U can choose the wrong magnetic order, or give one to a crystal that really has none."], "caution": "Some of these results are doubtful; see the notes after them.", "values": {"refractive_index_at_long_wavelengths": 1.69, "electronic_permittivity": 2.86, "refractive_index_at_589_nm": 1.74, "refractive_index_at_589_nm_by_polarisation": {"at 50° from b": 1.69, "at 44° from c": 1.76, "at 42° from a": 1.78}, "birefringence_at_long_wavelengths": 0.062, "birefringence_at_589_nm": 0.086, "abbe_number": null, "onset_of_direct_absorption_at_1_per_μm_eV": 2.4, "onset_above_band_gap_eV": 0.04, "onset_of_direct_absorption_at_10_per_μm_eV": 4.68, "direct_absorption_at_589_nm_per_μm": 0, "efficiency_of_an_ideal_solar_cell_0.5_μm_thick_by_direct_absorption_percent": 9.4}, "structure": {"cell": {"a": 4.85, "b": 6.879, "c": 8.244, "alpha": 89.57, "beta": 90.91, "gamma": 70.82}, "sites": [["Mg", "1a", -0.0489, 0.1697, 0.0468], ["Fe", "1a", 0.3703, 0.726, 0.188], ["V", "1a", 0.9265, 0.195, 0.665], ["P", "1a", 0.3406, 0.3769, 0.4537], ["P", "1a", 0.5296, 0.957, 0.8572], ["P", "1a", 0.7552, 0.9809, 0.3599], ["P", "1a", 0.9248, 0.5563, 0.9558], ["O", "1a", -0.0203, 0.9727, 0.2264], ["O", "1a", 0.1637, 0.636, 1.0095], ["O", "1a", 0.0674, 0.3252, 0.4895], ["O", "1a", 0.3243, 0.0081, 0.7143], ["O", "1a", 0.2655, 0.573, 0.3536], ["O", "1a", 0.3776, 0.9722, 0.0211], ["O", "1a", 0.5231, 0.2064, 0.3255], ["O", "1a", 0.5291, 0.3707, 0.603], ["O", "1a", 0.6037, 0.8248, 0.3328], ["O", "1a", 0.7129, 0.7198, 0.8347], ["O", "1a", 0.7482, 0.5075, 0.0959], ["O", "1a", 0.7466, 0.0777, 0.8639], ["O", "1a", 0.8779, 0.9727, 0.5284], ["O", "1a", 1.0294, 0.3555, 0.8627]], "relaxed_in": "r²SCAN+U (U = 2.5 eV on Fe and 1 eV on V)", "starting_structure": "a calculated one from the Materials Project"}, "ground_state": {"method": "r²SCAN+U", "program": "dft", "energy_above_hull_meV_per_atom": 27, "magnetic_order": "ferrimagnetic"}, "notes_on_the_results": {"notes": ["Every transition is moved up by 1.22 eV, which makes the least direct gap 2.35 eV, as in HSE06. That is also its band gap.", "The transition across r²SCAN+U's least direct gap, at the zone-boundary point k = (0.5, 0.5, −0.5), is forbidden or nearly so: its Kane energy 2|p|²/m is under 0.01 eV. No transition at that point up to 3.0 eV higher has a mean Kane energy of 1 eV.", "The polarisations' onsets lie close together: their spread, from where one reaches 1 per μm to where all do, is 0.07 eV.", "Up to 9 eV, the mean ε₂, smoothed by 0.1 eV, has 6 peaks, of which the lowest in energy and the most prominent are 0.40 at 2.5 eV, 0.99 at 5.0 eV, 1.2 at 7.9 eV and 1.3 at 8.7 eV.", "The mean index rises by 0.0363 from 656 to 486 nm, for an Abbe number of 20.5, which doesn't count, since the crystal absorbs at or near those wavelengths.", "Sunlight (AM1.5G) offers 8.2 mA/cm² above the band gap of 2.35 eV, of which a film 500 nm thick on a mirror, with no reflection at its front, absorbs 5.0. With only the radiative loss of a perfect absorber with that gap, a film's efficiency would be 9.4%. That is as uncertain as the absorption near the edge.", "The shift exceeds the gap that it corrects, so the strength of the absorption near the edge is uncertain. Where that absorption is strong, the index is uncertain too, even at long wavelengths. In a magnet one shift for all transitions is crude, and those within an ion's own shell, which colour many such crystals, are missing.", "The remaining notes are on the crystal's structure and ground state.", "The crystal's relaxation moved far from the starting structure."]}, "run_times": {"this_property": ["HSE06 single point with band energies (21 atoms, 30 k-points, bands at 6 k-points, spin-polarised): 63 s on 16 vCPUs (AMD EPYC).", "r²SCAN+U single point with independent-particle optics (21 atoms, 160 k-points, 142 bands, k·p interpolation between the k-points, spin-polarised): 2.2 min on 16 vCPUs (AMD EPYC).", "r²SCAN+U single point with independent-particle optics (21 atoms, 160 k-points, 1 k-point for the optics, 37 empty bands, spin-polarised): 1.8 min on 16 vCPUs (AMD EPYC).", "Together these used 80 vCPU-minutes."]}}